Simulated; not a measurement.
{"formula": "K3ReF8", "space_group": "P6_3mc", "property": "orbital make-up of the electronic states", "method": {"name": "r²SCAN, with Löwdin's projections of the states", "program": "our DFT code", "known_error": "In our tests on 61 crystals, our DFT code and VASP agreed within 0.05 eV on a centre and 1 point on a share nine times in ten, but another choice of orbitals often changes a share by 10 to 60% of itself, and typically moves a centre by 0.1 eV, or by 0.3 for an early metal's d and 0.7 for a metal's p."}, "notes": ["Our DFT code projects the states on free atoms' orbitals, made orthogonal by Löwdin's method, and our own script averages over energy, so counts and shares are approximate.", "A shell's centre is the mean energy of the middle 80% of its filled states, over all its element's atoms, and its marks are the means around their 10% and 90% points. Its count includes its share of the bonds, so a formally empty shell has one too.", "What a shell has below the lowest energy that is counted, as in the 2s bands of N, O and F, is left out, so its count can be short.", "Energies are from the valence-band top, and states are counted down to −12 eV, or −17 for K 3p. A shell may have gaps between its marks, so its centre is a mean and needn't be a level. Weight in a distant band can pull a mark far out, and the centre too.", "The shares of the highest filled and the lowest empty state are means over any states that are degenerate with them. Those within 0.3 eV can differ, since a flatter band nearby can outweigh that state.", "The rest of the states lies in shells that aren't named, such as most elements' outer s, or in no orbital, as between the atoms. Most metals' empty p shells aren't projected on, so their neighbours' counts and shares take in part of that weight.", "These states are calculated without spin–orbit coupling, which would split Re 5d.", "The remaining notes are on the crystal's structure and ground state.", "With spin–orbit coupling a gap in r²SCAN is usually too narrow, so it needn't be nearer the real one than the gap without.", "The magnetic orders were compared without spin–orbit coupling, which is strong on Re, and can change which is lowest.", "r²SCAN can choose the wrong magnetic order, or give one to a crystal that really has none."], "caution": "The crystal's structure or ground state is in some doubt; see the notes after the results.", "values": {"filled_shells": {"K 3p": {"electrons_per_atom": 6.0, "centre_eV": -11.89, "lower_mark_eV": -12.0, "upper_mark_eV": -11.8}, "Re 5d": {"electrons_per_atom": 4.0, "centre_eV": -4.84, "lower_mark_eV": -7.1, "upper_mark_eV": 0.0}, "F 2p": {"electrons_per_atom": 5.6, "centre_eV": -4.31, "lower_mark_eV": -6.8, "upper_mark_eV": -2.2}}, "shares_within_0.3_eV_of_the_valence_band_top_percent": {"Re 5d": 63, "F 2p": 34, "the rest": 3}, "shares_within_0.3_eV_of_the_conduction_band_bottom_percent": {"Re 5d": 73, "F 2p": 24, "the rest": 3}, "shares_of_the_highest_filled_state_percent": {"Re 5d": 62, "F 2p": 35, "the rest": 3}, "shares_of_the_lowest_empty_state_percent": {"Re 5d": 75, "F 2p": 22, "the rest": 3}}, "structure": {"cell": {"a": 7.921, "c": 6.797}, "sites": [["K", "6c", 0.1539, 0.8461, 0], ["Re", "2b", "1/3", "2/3", 0.4394], ["F", "2a", 0, 0, 0.2574], ["F", "2b", "1/3", "2/3", 0.1505], ["F", "6c", 0.2224, 0.7776, 0.6147], ["F", "6c", 0.4696, 0.5304, 0.3555]], "relaxed_in": "r²SCAN", "starting_structure": "a calculated one from the Alexandria database"}, "ground_state": {"method": "r²SCAN", "program": "our DFT code", "energy_above_hull_meV_per_atom": 13, "magnetic_order": "antiferromagnetic", "kind_of_order_is_decided_in_this_method": false}, "notes_on_the_results": {"notes": ["The highest energy at which K 3p holds most of the states is −11.74 eV, and the next band begins 4.55 eV above that.", "The remaining notes are on the crystal's structure and ground state.", "The magnetic order is undecided, since the lowest states are too close to rank with confidence.", "The gap depends on the order: in r²SCAN and on the same k-points, another state, with a net moment of 2.0 μB per formula unit, has a gap that is 0.13 eV narrower.", "Without a U, the gap in r²SCAN of a compound with moments on an open d shell can be several times too narrow."]}, "run_times": {"this_property": ["Our DFT code, r²SCAN single point with density of states (24 atoms, 4×4×4 k-mesh, 8×8×8 k-mesh for the density of states, spin-polarised): 2.7 min on 16 vCPUs (Intel Xeon)."]}}